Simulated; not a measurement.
{"formula": "C8H8N2Na2O14U", "space_group": "P-1", "property": "orbital make-up of the electronic states", "method": {"name": "r²SCAN+U (U = 1 eV on uranium), with Löwdin's projections of the states", "program": "dft", "known_error": "We haven't tested it with a U on an f shell, and without a U another choice of orbitals often changes a share by 10 to 60% of itself, and typically moves a centre by 0.1 eV, or by 0.3 for an early metal's d and 0.7 for a metal's p."}, "notes": ["The DFT code projects the states on free atoms' orbitals, made orthogonal by Löwdin's method, and our own script averages over energy, so counts and shares are approximate.", "A shell's centre is the mean energy of the middle 80% of its filled states, over all its element's atoms, and its marks are the means around their 10% and 90% points. Its count includes its share of the bonds, so a formally empty shell has one too.", "What a shell has below the lowest energy that is counted, as in the 2s bands of N, O and F, is left out, so its count can be short.", "Energies are from the valence-band top, and states are counted down to −12 eV. A shell may have gaps between its marks, so its centre is a mean and needn't be a level. Weight in a distant band can pull a mark far out, and the centre too.", "The U lowers the filled states of the shell that it acts on and raises the empty ones, so these figures depend on its size.", "In reality the 5f states of U are much changed by spin–orbit coupling and by correlation, which are left out, so their figures are only a rough guide.", "The shares of the highest filled and the lowest empty state are means over any states that are degenerate with them. Those within 0.3 eV can differ, since a flatter band nearby can outweigh that state.", "The rest of the states lies in shells that aren't named, such as most elements' outer s, or in no orbital, as between the atoms. Most metals' empty p shells aren't projected on, so their neighbours' counts and shares take in part of that weight.", "The d shell of U is wide enough to take in part of the neighbours' states, so its weight in the filled states can be too high.", "The remaining notes are on the crystal's structure and ground state.", "In our tests on UO₂, CeO₂ and CeF₃, the gap in r²SCAN+U was about 1 to 3 eV too narrow (against the measured gaps in Chen and Kaltsoyannis, J. Phys. Chem. C 126, 11426, 2022; Lukens et al., Chemical Science, 2023; and Itoh et al., Journal of Luminescence, 2009).", "With spin–orbit coupling a gap in r²SCAN+U is usually too narrow, so it needn't be nearer the real one than the gap without."], "structure": {"cell": {"a": 5.741, "b": 6.543, "c": 10.193, "alpha": 75.93, "beta": 84.11, "gamma": 80.78}, "sites": [["Na", "2i", 0.2155, 0.1518, 0.5052], ["U", "1a", 0, 0, 0], ["C", "2i", 0.1119, 0.503, 0.1999], ["C", "2i", 0.3311, 0.4986, 0.1034], ["C", "2i", 0.3818, 0.8206, 0.7608], ["C", "2i", 0.4624, 0.6494, 0.883], ["O", "2i", 0.0404, 0.3316, 0.8377], ["O", "2i", 0.0832, 0.3545, 0.2967], ["O", "2i", 0.1673, 0.8769, 0.3922], ["O", "2i", 0.2373, 0.972, 0.7927], ["O", "2i", 0.2341, 0.0485, 0.0852], ["O", "2i", 0.3922, 0.3687, 0.6237], ["O", "2i", 0.4435, 0.8052, 0.6435], ["N", "2i", 0.3031, 0.645, 0.9878], ["H", "2i", 0.1483, 0.9622, 0.3013], ["H", "2i", 0.2833, 0.3369, 0.704], ["H", "2i", 0.3178, 0.7844, 0.3857], ["H", "2i", 0.3985, 0.5199, 0.6096]], "relaxed_in": "r²SCAN+U (U = 1 eV on uranium)", "starting_structure": "a measured one from the Crystallography Open Database"}, "values": {"filled_shells": {"U 6d": {"electrons_per_atom": 1.8, "centre_eV": -3.81, "lower_mark_eV": -6.9, "upper_mark_eV": -1.8}, "U 5f": {"electrons_per_atom": 2.6, "centre_eV": -2.09, "lower_mark_eV": -4.0, "upper_mark_eV": -0.8}, "C 2p": {"electrons_per_atom": 2.0, "centre_eV": -5.75, "lower_mark_eV": -9.5, "upper_mark_eV": -1.3}, "O 2p": {"electrons_per_atom": 4.7, "centre_eV": -2.98, "lower_mark_eV": -6.8, "upper_mark_eV": -0.7}, "N 2p": {"electrons_per_atom": 3.2, "centre_eV": -4.25, "lower_mark_eV": -8.2, "upper_mark_eV": -1.6}, "H 1s": {"electrons_per_atom": 0.4, "centre_eV": -6.48, "lower_mark_eV": -7.4, "upper_mark_eV": -3.7}}, "shares_within_0.3_eV_of_the_valence_band_top_percent": {"O 2p": 89, "C 2p": 5, "N 2p": 1, "U 5f": 1, "the rest": 3}, "shares_within_0.3_eV_of_the_conduction_band_bottom_percent": {"U 5f": 87, "C 2p": 6, "O 2p": 3, "N 2p": 3, "the rest": 1}, "shares_of_the_highest_filled_state_percent": {"O 2p": 87, "C 2p": 7, "N 2p": 2, "U 6d": 1, "the rest": 3}, "shares_of_the_lowest_empty_state_percent": {"U 5f": 71, "C 2p": 13, "N 2p": 11, "O 2p": 4, "the rest": 1}}, "ground_state": {"method": "r²SCAN+U", "program": "dft", "energy_above_hull_meV_per_atom": 121, "magnetic_order": "none"}, "run_times": {"this_property": ["r²SCAN+U single point with density of states (35 atoms, 60 k-points, 540-point k-mesh for the density of states): 86 s on 16 vCPUs (AMD EPYC)."]}}